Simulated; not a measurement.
{"formula": "LaNi3Ga2", "space_group": "P6/mmm", "property": "optical response and colour of a metal", "method": {"name": "r²SCAN", "program": "dft", "known_error": "In our tests on 21 metals, its reflectance near 633 nm missed the measured one by 4 percentage points in the median, but by 19 to 28 in copper, TiN and AuAl₂, and in an earlier test by 38 in VN."}, "notes": ["The spectrum is that of independent particles, without local fields or spin–orbit coupling. The free electrons' damping isn't calculated, but taken as 0.1 eV. The transitions between bands are smeared by 0.1 eV, and their lifetimes, which would smooth peaks and dips, are left out.", "A reflectance is a flat surface's at normal incidence, and the colour is that of its mirror reflection in daylight. They and ε are means over polarisations. The film is free-standing and has that mean ε, and the sunlight is AM1.5G. The sphere is far smaller than the wavelength, and a value for a range is a mean over photon energy. The dip is the lowest clear local minimum from 390 to 750 nm, and its place is only rough.", "r²SCAN misplaces the f levels of La, so the transitions from or to them are unreliable.", "The lowest plasmon is taken as the first energy at which ε₁ rises through zero with an ε₂ under 2, or under 5 if that zero is sharp. The strongest peak of energy loss can lie far higher. Over 8 eV ε₁ often grazes zero, so the plasmon can be many eV wide, and another zero could have counted. Its energy hasn't been tested against measurement."], "caution": "The crystal's structure or ground state is in some doubt; see the notes after the results.", "values": {"unscreened_plasma_energy_of_free_electrons_eV": 4.9, "least_unscreened_plasma_energy_over_polarisations_eV": 3.51, "polarisation_of_plasmon_and_onset": "along c", "lowest_plasmon_eV": 13.83, "interband_onset_eV": null, "reflectance_percent": {"450 nm": 46, "550 nm": 44, "633 nm": 55, "650 nm": 57}, "permittivity_at_633_nm": {"ε1": -3.5, "ε2": 12}, "dip_in_reflectance": {"wavelength_nm": 510, "reflectance_percent": 42}, "interband_ε2": {"0.5 eV": 43, "0.75 eV": 30, "1 eV": 37, "1.25 eV": 23, "1.5 eV": 20, "2 eV": 12, "3 eV": 12, "5 eV": 9.7}, "plasmonic_quality_−ε1/ε2_at_633_nm": 0.29, "colour_CIELAB": {"L*": 73, "a*": 8, "b*": 1, "C*": 8}, "sunlight_absorbed_by_an_opaque_piece_percent": 41, "daylight_through_a_10_nm_film_percent": 37, "width_of_hyperbolic_range_eV": 0.0, "absorption_of_a_small_sphere_in_water_um2_per_um3": {"400 to 700 nm": 19, "700 to 1350 nm": 4.9}, "mean_interband_ε2_from_800_to_2500_nm": 30}, "structure": {"cell": {"a": 5.34, "c": 3.783}, "sites": [["La", "1a", 0, 0, 0], ["Ni", "3g", 0.5, 0, 0.5], ["Ga", "2c", "1/3", "2/3", 0]], "relaxed_in": "r²SCAN", "starting_structure": "a calculated one from the Open Quantum Materials Database"}, "ground_state": {"method": "r²SCAN", "program": "dft", "energy_above_hull_meV_per_atom": 13, "magnetic_order": "none"}, "notes_on_the_results": {"notes": ["The free electrons' plasma energy is 4.90 eV (3.5 across c and 6.9 along c). The plasmon is given for light polarised along c, where the crystal conducts best. That polarisation's ε₁ first rises through zero at 3.29 eV, but with an ε₂ of 8.0 that is too damped to count as a plasmon. The lowest zero that is sharp, or has little loss, is the plasmon at 13.83 eV.", "Up to 8 eV, the mean ε₂ of the transitions between bands has a local peak of 13 at 2.8 eV. For light polarised along c, the ε₂ of the transitions between bands is already over 1 at 0.3 eV, the lowest energy that is looked at, so no onset is given. A clear window, in which it stays under 1 just above the plasmon, is looked for only where the plasmon lies under 5 eV.", "At 633 nm, by axis, ε is −1.4 + 14i across c and −7.9 + 8.8i along c. Depending on the polarisation, it reflects 50% across c and 64% along c, a contrast of 14 points.", "The absorption of a small sphere of it in water has no strong, clear peak between 0.5 and 5 eV, but rises to 55 μm² per μm³ by 5 eV. The sphere's plasmon needs ε₁ near −3.5 and a small ε₂.", "From 2.11 eV to 3.26 eV, ε₁ is negative for one polarisation and positive for another, and that is the widest of several such stretches. But to count as hyperbolic it has to be larger in size than ε₂ in both, and no such range is 0.05 eV wide. Within that stretch it comes nearest at 2.77 eV, where ε is 4.7 + 14i across c and −3.8 + 12i along c.", "The remaining notes are on the crystal's structure and ground state.", "Another structure of this formula, one built by analogy with a form of TbNi₃Ga₂, in space group P6/mmm too but with its atoms arranged differently, lies 6 meV per atom below the crystal."]}, "run_times": {"this_property": ["r²SCAN single point with independent-particle optics (6 atoms, 768 k-points, 104 bands, k·p interpolation between the k-points): 2.5 min on 4 vCPUs (Intel Xeon)."]}}